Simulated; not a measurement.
{"formula": "Zr2RhAl", "space_group": "Amm2", "property": "orbital make-up of the electronic states", "method": {"name": "r²SCAN, with Löwdin's projections of the states", "program": "our DFT code", "known_error": "In our tests on 61 crystals, our DFT code and VASP agreed within 0.05 eV on a centre and 1 point on a share nine times in ten, but another choice of orbitals often changes a share by 10 to 60% of itself, and typically moves a centre by 0.1 eV, or by 0.3 for an early metal's d and 0.7 for a metal's p."}, "notes": ["Our DFT code projects the states on free atoms' orbitals, made orthogonal by Löwdin's method, and our own script averages over energy, so counts and shares are approximate.", "A shell's centre is the mean energy of the middle 80% of its filled states, over all its element's atoms, and its marks are the means around their 10% and 90% points. Its count includes its share of the bonds, so a formally empty shell has one too.", "Energies are from the Fermi level, and states are counted down to −12 eV, or −17 for Zr 4d and Al 3p. A shell may have gaps between its marks, so its centre is a mean and needn't be a level. Weight in a distant band can pull a mark far out, and the centre too.", "Densities of states are of both spins, and are converged to about 5%, except beside narrow peaks and in dips. Those at the Fermi level are averaged over about 0.1 eV, so beside a steep edge they take in its tail.", "The rest of the states lies in shells that aren't named, such as most elements' outer s, or in no orbital, as between the atoms. Most metals' empty p shells aren't projected on, so their neighbours' counts and shares take in part of that weight."], "structure": {"cell": {"a": 4.231, "b": 3.427, "c": 10.459}, "sites": [["Zr", "2a", 0, 0, 0], ["Zr", "2b", 0.5, 0, 0.2983], ["Rh", "2a", 0, 0, 0.7357], ["Al", "2b", 0.5, 0, 0.5776]], "relaxed_in": "r²SCAN", "starting_structure": "a calculated one from the Alexandria database"}, "values": {"filled_shells": {"Zr 4d": {"electrons_per_atom": 3.0, "centre_eV": -2.06, "lower_mark_eV": -4.4, "upper_mark_eV": -0.4}, "Rh 4d": {"electrons_per_atom": 8.3, "centre_eV": -3.03, "lower_mark_eV": -4.0, "upper_mark_eV": -1.6}, "Al 3p": {"electrons_per_atom": 2.3, "centre_eV": -2.44, "lower_mark_eV": -4.8, "upper_mark_eV": -0.5}}, "states_at_the_fermi_level_per_eV_per_atom": 0.7, "mean_states_per_eV_per_atom_in_ranges_from_the_fermi_level": {"−1.5 to 0 eV": 0.81, "−0.3 to 0 eV": 0.6, "0 to 0.3 eV": 0.85, "0 to 1.5 eV": 0.81}, "shares_at_the_fermi_level_percent": {"Zr 4d": 63, "Rh 4d": 15, "Al 3p": 12, "the rest": 10}, "states_at_the_fermi_level_per_eV_per_atom_of_its_element": {"Zr 4d": 0.89, "Rh 4d": 0.42, "Al 3p": 0.33}}, "ground_state": {"method": "r²SCAN", "program": "our DFT code", "energy_above_hull_meV_per_atom": 94, "magnetic_order": "none"}, "notes_on_the_results": {"notes": ["Within 1.5 eV of the Fermi level the density of states, per eV and atom and averaged over about 0.1 eV, is highest (1.12) at −0.55 eV. Within 1.5 eV of the Fermi level it is lowest (0.56) at −0.25 eV."]}, "run_times": {"this_property": ["Our DFT code, r²SCAN single point with density of states (4 atoms, 1,089 k-points, 6,400-point k-mesh for the density of states): 20 s on 16 vCPUs (AMD EPYC)."]}}